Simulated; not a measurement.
{"formula": "Gd2W3O12", "space_group": "Pbcn", "property": "relaxed structure and formation energy", "method": {"name": "r²SCAN", "program": "dft", "known_error": "On oxides and halides in our tests, it missed measured formation enthalpies by 0.07 eV per atom and volumes by 1% on average. Its competing phases and elements may have used any of our builds. Put on one zero, their energies agreed within 0.13 meV per atom in nine of ten, but about one magnetic run in fifty ended in another state."}, "notes": ["A learned potential took the relaxation's first steps, and DFT finished it. No distortion of lower symmetry was looked for, except any that an order of spins or orbitals brings, so the crystal may be unstable against one.", "The values with spin–orbit coupling rest on a further run, with no atom moved and the spins started along c. All the others leave it out.", "The hull is built from a list of measured and predicted phases of these elements, in the same method. Most of those were relaxed by a learned potential and then loosely by DFT, which in a few left the potential's cell as it was.", "In our tests the cohesive energies of 22 transition metals missed by 0.4 eV per atom on average, and a compound carries its elements' errors in proportion.", "A label such as W1 counts that element's sites, in the structure's order.", "The formation energy is relative to ferromagnetic hcp Gd, bcc W and O₂ molecules.", "In a wide-gap oxide of Ti, V, Nb, Ta, Mo or W, the gap in r²SCAN is typically 0 to 15% below the measured edge of absorption, by our tests.", "r²SCAN can choose the wrong magnetic order, or give one to a crystal that really has none."], "caution": "Some of these results are doubtful; see the notes after them.", "structure": {"cell": {"a": 14.23, "b": 10.165, "c": 10.266}, "sites": [["Gd", "8d", 0.1178, 0.2508, 0.0312], ["W", "4c", 0, 0.5254, 0.25], ["W", "8d", 0.1425, 0.1095, 0.3853], ["O", "8d", 0.0342, 0.1807, 0.433], ["O", "8d", 0.0614, 0.3741, 0.8628], ["O", "8d", 0.0816, 0.4241, 0.1661], ["O", "8d", 0.1386, 0.0628, 0.9128], ["O", "8d", 0.1607, 0.1401, 0.2169], ["O", "8d", 0.2351, 0.1801, 0.4778]], "relaxed_in": "r²SCAN", "before_relaxation": {"source": "a calculated one from the Alexandria database", "space_group": "Pbcn", "cell": {"a": 14.458, "b": 10.298, "c": 10.384}, "sites": [["Gd", "8d", 0.1172, 0.2501, 0.0306], ["W", "4c", 0, 0.5269, 0.25], ["W", "8d", 0.1426, 0.1113, 0.3884], ["O", "8d", 0.0343, 0.182, 0.4407], ["O", "8d", 0.0646, 0.3717, 0.8606], ["O", "8d", 0.0799, 0.4247, 0.1613], ["O", "8d", 0.1395, 0.0627, 0.9153], ["O", "8d", 0.1574, 0.1434, 0.2179], ["O", "8d", 0.2369, 0.1826, 0.4792]]}}, "values": {"formation_energy_eV_per_atom": -2.805, "energy_above_hull_meV_per_atom": 32, "cohesive_energy_eV_per_atom": 6.69, "band_gap_eV": 5.1, "gap_is_direct": false, "least_direct_gap_eV": 5.13, "density_g_per_cm3": 4.73, "volume_Å3_per_atom": 21.84, "magnetic_order": "antiferromagnetic", "kind_of_order_is_decided_in_this_method": false, "net_moment_μB_per_formula_unit": 0.0, "formation_energy_with_spin_orbit_eV_per_atom": -2.795, "band_gap_with_spin_orbit_eV": 5.06, "dimensions_of_bonding": 3, "is_polar": false, "nearest_neighbours_Å": {"W–O": 1.77, "Gd–O": 2.27}, "neighbours": {"Gd": "6 O at 2.27 to 2.31 Å [GdO₆ octahedron, angles 86 to 97°]", "W1 and W2": "4 O at 1.77 to 1.78 Å [WO₄ tetrahedron]", "O1, O2, O3, O4, O5 and O6": "1 W at 1.77 to 1.78 Å and 1 Gd at 2.27 to 2.31 Å"}, "shortest_distances_of_other_pairs_Å": {"Gd–W": 3.92}, "lowest_mixture_of_other_formulas": [{"formula": "Gd2W2O9", "space_group": "P2_1/c", "share_of_atoms": 0.765, "formation_energy_eV_per_atom": -2.979, "structure_is_from": "the Materials Project"}, {"formula": "WO3", "space_group": "Pbcn", "share_of_atoms": 0.235, "formation_energy_eV_per_atom": -2.313, "structure_is_from": "the Materials Project"}], "energy_above_that_mixture_meV_per_atom": 17}, "measured": ["Measured on Gd2(WO4)3 (C2/c): density 7.47 g/cm³.", "Measured on Gd2(WO4)3 (C2/c): density 7470 kg/m³.", "Measured on Gd2(WO4)3 (C2/c): formation enthalpy -4607 kJ/mol (298 K).", "Measured on Gd2(WO4)3 (C2/c): formation enthalpy -2.809 eV/atom (298 K).", "Measured on Gd2(WO4)3 (C2/c): formation enthalpy -4607 kJ/mol, or -2.809 eV/atom (298 K)."], "notes_on_the_results": {"notes": ["The lowest orders that were compared lie within 1 meV per magnetic atom of each other, so in this method the crystal would order only below about 10 K, if at all, unless other pairs of spins couple more strongly.", "Through its 6 O, Gd shares corners with 6 W. Through its 4 O, each W shares corners with 4 Gd.", "The crystal lies 32 meV per atom above another structure of this formula, one from the Materials Project in space group C2/c. That structure has a formation energy of −2.836 eV per atom and 13.9 Å³ per atom, and is listed with 34 atoms in its primitive cell. On its own mesh of k-points, that structure's gap is 4.2 eV in r²SCAN (a full calculation may find another magnetic order, and a gap that differs by about 1 eV).", "The magnetic order is undecided, since the lowest states are too close to rank with confidence.", "The band gap is indirect, from Γ to the zone-boundary point k = (0, 0.5, 0). The least direct gap lies at the zone-boundary point k = (0, 0.5, 0). Here k is in the reciprocal axes of the conventional cell."]}, "run_times": {"relaxation_and_ground_state": ["The learned potential PET-OMat, first guess at the structure, which DFT may not use (68 atoms): 12 s on 4 vCPUs (AMD EPYC).", "r²SCAN single point, 34 runs (spin-polarised): from 19 s (68 atoms, 8 k-points, light settings) to 2.6 min (68 atoms, 36 k-points) on 16 vCPUs, summing to 21 min.", "r²SCAN relaxation (68 atoms, 8 k-points, spin-polarised, 6 steps): 64 s on 16 vCPUs (AMD EPYC).", "r²SCAN single point with band energies, 4 runs (68 atoms, spin-polarised): from 63 s (4 k-points, bands at 11 k-points) to 4.9 min (36 k-points, bands at 33 k-points) on 16 vCPUs, summing to 12 min.", "r²SCAN+SOC single point with band energies (68 atoms, 4 k-points, bands at 11 k-points): 3.2 min on 16 vCPUs (AMD EPYC).", "Together these used 10 vCPU-hours."]}}